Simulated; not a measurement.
{"formula": "Mg2CrWO6", "space_group": "P2_1/c", "property": "relaxed structure and formation energy", "method": {"name": "r²SCAN+U (U = 1 eV on Cr and 3 eV on W)", "program": "dft", "known_error": "On oxides and halides with a U in our tests, it missed measured formation enthalpies by 0.03 eV per atom and volumes by 1% on average. Its competing phases and elements may have used any of our builds. Put on one zero, their energies agreed within 0.13 meV per atom in nine of ten, but about one magnetic run in fifty ended in another state."}, "notes": ["A learned potential took the relaxation's first steps, and DFT finished it. No distortion of lower symmetry was looked for, except any that an order of spins or orbitals brings, so the crystal may be unstable against one.", "The values with spin–orbit coupling rest on a further run, with no atom moved and the spins started along c. All the others leave it out.", "The hull is built from a list of measured and predicted phases of these elements, in the same method. Most of those were relaxed by a learned potential and then loosely by DFT, which in a few left the potential's cell as it was.", "The energies of the metals with a U, and of O₂, F₂ and Cl₂, each have a shift that is fitted to measured formation enthalpies.", "A label such as O1 counts that element's sites, in the structure's order.", "The formation energy is relative to hcp Mg, Cr's fitted energy, W's fitted energy and O₂'s fitted energy.", "The relaxed crystal is itself among the listed phases, one from the Materials Project.", "The formation energy isn't corrected for spin–orbit coupling.", "The gap in r²SCAN+U may be too narrow, but a U on Mo or W can also open a gap in a crystal that is really a metal.", "The magnetic orders were compared without spin–orbit coupling, which is strong on W, and can change which is lowest.", "r²SCAN+U can choose the wrong magnetic order, or give one to a crystal that really has none."], "caution": "Some of these results are doubtful; see the notes after them.", "structure": {"cell": {"a": 5.105, "b": 5.282, "c": 9.049, "beta": 124.13}, "sites": [["Mg", "4e", 0.2484, 0.0482, 0.7476], ["Cr", "2a", 0, 0, 0], ["W", "2d", 0.5, 0, 0.5], ["O", "4e", 0.126, 0.0765, 0.251], ["O", "4e", 0.2436, 0.6781, 0.0609], ["O", "4e", 0.3937, 0.1824, 0.0718]], "relaxed_in": "r²SCAN+U (U = 1 eV on Cr and 3 eV on W)", "before_relaxation": {"source": "a calculated one from the Alexandria database", "space_group": "P2_1/c", "cell": {"a": 5.195, "b": 5.355, "c": 9.211, "beta": 124.22}, "sites": [["Mg", "4e", 0.2458, 0.0452, 0.747], ["Cr", "2a", 0, 0, 0], ["W", "2d", 0.5, 0, 0.5], ["O", "4e", 0.1266, 0.0787, 0.251], ["O", "4e", 0.2411, 0.6766, 0.061], ["O", "4e", 0.3958, 0.1807, 0.0723]]}}, "values": {"formation_energy_eV_per_atom": -2.521, "energy_above_hull_meV_per_atom": 104, "band_gap_eV": 0.97, "gap_is_direct": false, "least_direct_gap_eV": 1.37, "density_g_per_cm3": 6.26, "volume_Å3_per_atom": 10.1, "magnetic_order": "ferromagnetic", "kind_of_order_is_decided_in_this_method": true, "net_moment_μB_per_formula_unit": 4.0, "band_gap_with_spin_orbit_eV": 0.96, "dimensions_of_bonding": 3, "is_polar": false, "nearest_neighbours_Å": {"W–O": 1.93, "Cr–O": 1.98, "Mg–O": 2.03}, "neighbours": {"Mg": "8 O (4 at 2.03 to 2.08 and 4 at 2.54 to 2.69 Å)", "Cr": "6 O (2 at 1.98, 2 at 1.99 and 2 at 2.02 Å) [CrO₆ octahedron, angles 84 to 96°]", "W": "6 O (2 at 1.93, 2 at 1.98 and 2 at 2.01 Å) [WO₆ octahedron, angles 86 to 94°]", "O1": "1 W at 2.01 Å, 1 Cr at 2.02 Å and 2 Mg at 2.03 and 2.08 Å", "O2": "1 W at 1.93 Å, 1 Cr at 1.99 Å and 3 Mg (1 at 2.06, 1 at 2.59 and 1 at 2.60 Å)", "O3": "1 Cr at 1.98 Å, 1 W at 1.98 Å and 3 Mg (1 at 2.04, 1 at 2.54 and 1 at 2.69 Å)"}, "shortest_distances_of_other_pairs_Å": {"Mg–Cr": 3.02, "Mg–W": 3.04, "Mg–Mg": 3.67, "Cr–W": 3.67}, "lowest_mixture_of_other_formulas": [{"formula": "MgWO4", "space_group": "P2/c", "share_of_atoms": 0.5, "formation_energy_eV_per_atom": -2.603, "structure_is_from": "the Materials Project"}, {"formula": "MgCr2O4", "space_group": "Fd-3m", "share_of_atoms": 0.35, "formation_energy_eV_per_atom": -2.621, "structure_is_from": "the Materials Project"}, {"formula": "MgO", "space_group": "Fm-3m", "share_of_atoms": 0.133, "formation_energy_eV_per_atom": -3.047, "structure_is_from": "the Materials Project"}, {"formula": "W", "share_of_atoms": 0.017}], "energy_above_that_mixture_meV_per_atom": 104}, "notes_on_the_results": {"notes": ["Through its 8 O, Mg shares faces with 1 Cr and 1 W, edges with 4 Mg, 2 Cr and 2 W, and corners with 6 Mg, 1 Cr and 1 W. Through its 6 O, Cr shares faces with 2 Mg, edges with 4 Mg, and corners with 2 Mg and 6 W. Through its 6 O, W shares faces with 2 Mg, edges with 4 Mg, and corners with 2 Mg and 6 Cr.", "Another structure of this formula, one from the Materials Project in space group P1, lies 22 meV per atom below the crystal. That structure has a formation energy of −2.543 eV per atom and 10.4 Å³ per atom, and is listed with 10 atoms in its primitive cell. On its own mesh of k-points, that structure's gap is 1.3 eV in r²SCAN+U (a full calculation may find another magnetic order, and a gap that differs by about 1 eV).", "The lowest calculated mixture of competing phases rests on the fitted energy of W, with which that metal's compounds are usually off by 0.1 eV for each of its atoms, and seldom by over 0.3. Alloys and other metal-rich compounds of W are left out in r²SCAN+U, and one of them might lower the mixture.", "The gap depends on the magnetic order: on the k-points of the final runs in r²SCAN+U, an order with opposed spins at +6.1 meV per Cr or W atom has a gap about 0.3 eV wider than the given order's.", "Occupations of the d shells' natural orbitals, out of 1 for each spin, with U = 1 eV on Cr and 3 eV on W: Cr, majority 0.98 × 3, 0.35, 0.30 and minority 0.23, 0.22, 0.10, 0.09, 0.08; W, majority 0.95, 0.38, 0.37, 0.33, 0.31 and minority 0.36, 0.35, 0.27, 0.25, 0.19.", "The electrons with a U may settle in several states, and this is the lowest that a search found in this cell.", "The band gap is indirect, from the zone-boundary point k = (0.5, 0, 0) to Γ. Both edges of the gap belong to the majority spin. The least direct gap within one spin lies at a point near k = (0.25, 0.17, −0.08). Here k is in the reciprocal axes of the conventional cell."]}, "run_times": {"relaxation_and_ground_state": ["The learned potential PET-OMat, first guess at the structure, which DFT may not use (20 atoms): 11 s on 4 vCPUs (AMD EPYC).", "r²SCAN+U single point, 5 runs (20 atoms): from 9 s (24 k-points, spin-polarised, light settings) to 37 s (54 k-points, spin-polarised) on 4 vCPUs (AMD EPYC), summing to 1.7 min.", "r²SCAN+U single point, 25 runs (spin-polarised): from 6 s (20 atoms, 100 k-points, light settings) to 43 s (40 atoms, 100 k-points) on 16 vCPUs (AMD EPYC), summing to 8.9 min.", "r²SCAN+U search for the lowest filling of the orbitals, 2 runs (20 atoms, 18 k-points, spin-polarised, light settings): 15 s to 3.5 min each on 4 vCPUs (AMD EPYC).", "r²SCAN+U relaxation, 3 runs (spin-polarised): from 16 s (20 atoms, 54 k-points, 7 steps) to 51 s (40 atoms, 30 k-points, 6 steps) on 16 vCPUs (AMD EPYC), summing to 1.7 min.", "r²SCAN+U single point with band energies, 4 runs (20 atoms, spin-polarised): from 9 s (36 k-points, bands at 17 k-points) to 26 s (200 k-points, bands at 103 k-points) on 16 vCPUs (AMD EPYC), summing to 78 s.", "r²SCAN+U+SOC single point with band energies (20 atoms, 36 k-points, bands at 17 k-points): 22 s on 16 vCPUs (AMD EPYC).", "Together these used 3.7 vCPU-hours."]}}